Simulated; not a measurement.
{"material": "ReSi on ZnO(10-10)", "family": "contacts to zinc oxide and gallium oxide", "design": {"semiconductor": "ZnO", "face": "(10-10)", "contact": "ReSi"}, "name": "ReSi on ZnO(10-10)", "semiconductor": "ZnO", "semiconductor_face": "(10-10)", "contact": "ReSi", "contact_structure": "relaxed from COD 4124670", "contact_space_group": "P2_13", "spin": "none, so any magnetic order is left out", "terminating_element": null, "segregated_element": null, "method": "Periodic cells of alternating semiconductor and contact, each with two interfaces and its own orientation of the contact, which takes the strain. The learned potential PET-MAD chose each cell's endings and arrangement. Our DFT code then relaxed all but the semiconductor's middle in r²SCAN (PAW, 480 eV). A barrier joins r²SCAN's Fermi level to the bulk's HSE06 band edges through the electrostatic potential in that middle, with spin–orbit coupling in the valence edge. It and the interface energy are means of the cell's two interfaces. The interface energy is against the bulk semiconductor and the strained contact, whose strain energy is the learned potential's, at the chemical potentials given, which are in the middle of any range that is left free, and against the pure element for any added atoms. That with no reservoir has each cell at the potentials that favour it least, of those that the two crystals allow. A relaxation has settled once its forces are under 0.12 eV/Å and the next step promises under 0.03 eV, or once they are under 0.35 eV/Å and two steps have gained under 0.03 eV.", "check_against_measurements": {"summary": "This method failed its comparison with measurements on such contacts. Against published electron barriers of 28 contacts on ZnO and β-Ga₂O₃, it was 0.57 eV off (root mean square), and 0.28 eV too low on average. The difference between two contacts was 0.75 eV off, which is worse than the 0.25 eV of predicting none, as it makes barriers vary with the metal far more than measured ones do. Compounds and interface energies are unchecked. That comparison came before the search was made to favour stoichiometric faces, and a rerun of most of its cases was still worse than predicting none. The calculated gaps of ZnO and β-Ga₂O₃ are only 2.50 and 4.19 eV, against a measured 3.35 (as quoted in Allen's thesis, University of Canterbury, 2008) and 4.88 (as quoted by Mock et al., Physical Review B 96, 245205, 2017), so hole barriers are probably too low. So these values are this method's, and aren't known to be a real contact's.", "properties": {}}, "notes": ["with one cell, the barrier is that of the arrangement found, and another search could give a different one", "every interface is clean and at 0 K; the search lets the outer 3 to 4 Å of each crystal mix, which for a reactive metal can take up most or all of the contact, as that may be only 11 Å thick", "the search is short and can miss the lowest arrangement, and the barriers have no image lowering or band bending", "the k-mesh is shifted to leave out the zone's centre, so states at a band's very edge aren't sampled; a negative barrier means that the Fermi level lies in the band, and its size is rough", "VASP supplied the band edges' small steps from the k-mesh to the true extrema, and the spin–orbit shift", "in choosing the cells, any more or less O than a stoichiometric face has was priced at whichever end of the semiconductor's range of chemical potentials favours it least"], "caution": "Some of these results are doubtful; see the notes after them.", "electron_barrier_eV": -0.09, "hole_barrier_eV": 2.59, "hse06_band_gap_eV": 2.5, "interface_energy_J_per_m2": 1.94, "interface_energy_with_no_reservoir_J_per_m2": 2.12, "values_are": "means over the cells", "cells_without_a_result": 0, "barrier_standard_error_eV": 0.27, "barrier_standard_error_is": "from the 0.27 eV by which such a contact's cells usually scatter", "chemical_potentials_against_the_elements_eV": {"Zn": -1.64, "O": -1.64, "Re": -0.29, "Si": -0.29}, "cells": [{"contact_face": "(100)", "contact_strains_percent": [3.3, -4.0], "area_angstrom2": 67.7, "formula": "O64Re39Si44Zn64", "electron_barrier_eV": -0.09, "hole_barrier_eV": 2.59, "interface_energy_J_per_m2": 1.94, "k_mesh": [4, 4, 1], "largest_force_eV_per_angstrom": 0.31, "relaxation_settled": true, "thickest_mixed_layer_angstrom": 0.1, "contact_atoms": 83, "contact_atoms_over_3.6_angstrom_from_the_semiconductors": 60, "structure_from_the_learned_potential": {"lattice_angstrom": [[-6.478, 0.0, 0.0], [-3.239, -10.451, 0.0], [-0.984, -0.181, 39.682]], "species": ["Re", "Si", "Re", "Si", "Si", "Re", "Re", "Si", "Re", "Re", "Si", "Si", "Si", "Si", "Re", "Re", "Si", "Zn", "Si", "Zn", "O", "Zn", "Zn", "O", "O", "O", "Zn", "O", "O", "O", "Zn", "Zn", "O", "Zn", "O", "Zn", "Zn", "Zn", "O", "O", "O", "Zn", "O", "O", "O", "O", "Zn", "Zn", "Zn", "Zn", "Zn", "O", "Zn", "O", "Zn", "O", "Zn", "O", "Zn", "O", "Zn", "O", "Zn", "O", "Zn", "O", "Zn", "O", "Zn", "O", "Zn", "O", "Zn", "O", "Zn", "O", "Zn", "O", "Zn", "O", "Zn", "O", "Zn", "O", "Zn", "O", "Zn", "O", "Zn", "O", "Zn", "O", "Zn", "O", "Zn", "O", "Zn", "O", "Zn", "O", "Zn", "O", "Zn", "O", "Zn", "O", "Zn", "O", "Zn", "O", "Zn", "O", "Zn", "O", "Zn", "Zn", "O", "Zn", "Zn", "O", "O", "O", "O", "Zn", "Zn", "Zn", "O", "O", "O", "Zn", "Zn", "O", "Zn", "O", "O", "Zn", "Zn", "O", "Zn", "O", "O", "Zn", "O", "Zn", "Zn", "O", "Si", "Si", "Re", "Si", "Si", "Si", "Re", "Si", "Si", "Re", "Re", "Re", "Re", "Si", "Re", "Si", "Si", "Si", "Si", "Si", "Re", "Re", "Re", "Re", "Re", "Re", "Si", "Si", "Si", "Si", "Si", "Si", "Re", "Re", "Re", "Re", "Re", "Re", "Si", "Si", "Si", "Si", "Si", "Si", "Re", "Re", "Re", "Re", "Re", "Re", "Si", "Si", "Si", "Si", "Si", "Si", "Re", "Re", "Re", "Re", "Re", "Re", "Si", "Si", "Si"], "cartesian_positions_angstrom": [[-2.486, -4.306, -14.643], [-6.548, -5.386, -14.621], [-5.712, -7.757, -14.57], [-3.245, -1.797, -14.53], [-3.239, -8.885, -14.499], [-5.628, -0.784, -14.43], [-6.542, -3.243, -13.405], [-1.096, -0.781, -13.151], [-3.31, -6.871, -13.153], [-6.45, -10.189, -12.905], [-7.541, -7.818, -12.885], [-4.243, -4.251, -12.947], [-1.668, -5.234, -12.529], [-5.098, -8.221, -12.242], [-2.259, -2.731, -12.291], [-5.902, -5.926, -12.234], [-4.642, -1.737, -12.201], [-7.953, -9.791, -10.704], [-3.202, -6.883, -10.652], [-5.005, -10.144, -10.581], [-4.943, -2.185, -10.56], [-4.845, -4.438, -10.398], [-7.693, -4.628, -10.289], [-1.87, -2.594, -10.297], [-8.397, -7.832, -10.029], [-4.47, -7.76, -9.925], [-6.424, -7.07, -9.774], [-3.069, -5.452, -9.67], [-0.06, 0.047, -9.577], [-6.523, -10.287, -9.342], [-6.585, -2.065, -9.361], [-3.398, -1.841, -9.354], [-6.273, -4.119, -9.084], [-3.206, -8.667, -8.69], [-6.466, -7.135, -7.693], [-3.204, -5.428, -7.574], [-6.433, -5.153, -7.442], [-6.481, -10.409, -7.398], [-3.291, -1.998, -7.439], [-6.516, -2.003, -7.37], [-3.217, -7.368, -7.3], [-6.484, -0.142, -7.101], [-1.659, -4.67, -6.599], [-4.742, -4.684, -6.569], [-8.085, -9.779, -6.508], [-4.885, -9.779, -6.505], [-4.975, -7.774, -6.54], [-7.945, -7.774, -6.531], [-1.696, -2.698, -6.541], [-4.865, -2.715, -6.53], [-1.626, -5.216, -4.665], [-8.079, -7.196, -4.675], [-4.848, -5.228, -4.649], [-4.874, -7.205, -4.678], [-8.088, -10.465, -4.614], [-4.862, -1.989, -4.693], [-4.866, -10.465, -4.613], [-1.624, -1.99, -4.697], [-3.239, -7.831, -3.74], [-3.239, -9.811, -3.74], [-6.478, -7.831, -3.74], [-6.478, -9.811, -3.74], [-6.478, -2.605, -3.74], [-6.478, -4.585, -3.74], [-3.239, -2.605, -3.74], [-3.239, -4.585, -3.74], [-6.478, -5.218, -1.87], [-6.478, -7.198, -1.87], [-3.239, -5.218, -1.87], [-3.239, -7.198, -1.87], [-6.478, -10.444, -1.87], [-3.239, -1.973, -1.87], [-3.239, -10.444, -1.87], [-6.478, -1.973, -1.87], [-8.097, -7.831, -0.935], [-8.097, -9.811, -0.935], [-4.858, -7.831, -0.935], [-4.858, -9.811, -0.935], [-4.858, -2.605, -0.935], [-4.858, -4.585, -0.935], [-1.619, -2.605, -0.935], [-1.619, -4.585, -0.935], [-4.858, -5.218, 0.935], [-4.858, -7.198, 0.935], [-1.619, -5.218, 0.935], [-8.097, -7.198, 0.935], [-4.858, -10.444, 0.935], [-1.619, -1.973, 0.935], [-8.097, -10.444, 0.935], [-4.858, -1.973, 0.935], [-6.478, -7.831, 1.87], [-6.478, -9.811, 1.87], [-3.239, -7.831, 1.87], [-3.239, -9.811, 1.87], [-3.239, -2.605, 1.87], [-3.239, -4.585, 1.87], [-6.478, -2.605, 1.87], [-6.478, -4.585, 1.87], [-3.239, -5.218, 3.74], [-3.239, -7.198, 3.74], [-6.478, -5.218, 3.74], [-6.478, -7.198, 3.74], [-3.239, -10.444, 3.74], [-6.478, -1.973, 3.74], [-6.478, -10.444, 3.74], [-3.239, -1.973, 3.74], [-4.859, -7.832, 4.638], [-4.853, -9.812, 4.667], [-8.095, -7.827, 4.643], [-8.099, -9.807, 4.658], [-1.614, -2.613, 4.66], [-1.622, -4.595, 4.706], [-4.864, -2.614, 4.659], [-4.863, -4.594, 4.708], [-4.858, -0.03, 6.48], [-1.573, -0.03, 6.497], [-4.845, -7.19, 6.511], [-1.642, -5.219, 6.564], [-4.902, -5.214, 6.568], [-8.077, -7.196, 6.521], [-1.587, -2.007, 6.56], [-4.885, -2.007, 6.561], [-6.458, -9.803, 7.36], [-3.228, -7.846, 7.378], [-6.453, -7.825, 7.403], [-3.235, -2.66, 7.407], [-3.208, -9.835, 7.475], [-3.272, -4.631, 7.546], [-6.519, -4.616, 7.588], [-6.475, -2.627, 7.559], [-3.229, -0.108, 9.114], [-3.191, -7.172, 9.238], [-6.346, -0.068, 9.294], [-3.227, -2.059, 9.263], [-6.397, -7.207, 9.307], [-3.345, -5.198, 9.406], [-6.591, -5.229, 9.44], [-6.472, -2.041, 9.478], [-8.046, -7.83, 10.126], [-4.838, -9.886, 10.117], [-7.947, -9.921, 10.235], [-4.756, -7.804, 10.245], [-5.003, -4.52, 10.419], [-1.708, -2.448, 10.497], [-4.772, -2.344, 10.509], [-1.751, -4.552, 10.521], [-1.864, -0.166, 11.678], [-4.976, -4.637, 12.137], [-4.23, -0.123, 12.244], [-1.88, -4.518, 12.281], [-8.32, -8.051, 12.42], [-4.269, -7.084, 12.56], [-3.567, -2.676, 12.974], [-6.012, -1.522, 13.073], [-6.024, -8.691, 13.174], [-6.721, -6.23, 13.163], [-3.616, -9.636, 13.258], [-5.902, -3.554, 14.302], [-2.714, -7.163, 14.531], [-1.717, -2.759, 14.518], [-2.675, -0.269, 14.566], [-8.135, -9.678, 14.628], [-4.903, -6.084, 14.722], [-7.587, -5.471, 15.324], [-4.263, -2.078, 15.419], [-4.295, -8.984, 15.529], [-3.425, -4.389, 15.608], [-6.689, -1.001, 15.575], [-6.663, -7.927, 15.633], [-7.506, -3.515, 16.834], [-4.286, -0.08, 16.852], [-4.311, -6.976, 16.942], [-5.317, -4.452, 17.0], [-2.061, -1.036, 17.019], [-8.567, -7.948, 16.984], [-5.915, -1.656, 17.888], [-5.933, -8.608, 17.906], [-2.664, -5.128, 17.878], [-6.797, -6.195, 17.998], [-3.535, -2.746, 18.009], [-3.545, -9.696, 17.973], [-5.913, -3.66, 19.279], [-2.682, -0.167, 19.26], [-2.674, -7.156, 19.278], [-4.902, -6.165, 19.394], [-1.649, -2.697, 19.403], [-8.151, -9.677, 19.4], [-7.528, -5.521, 20.295], [-4.288, -2.052, 20.299], [-4.273, -9.048, 20.287], [-3.41, -4.447, 20.389], [-6.661, -0.974, 20.401], [-6.662, -7.946, 20.364], [-7.534, -3.492, 21.686], [-4.289, -0.049, 21.665], [-4.3, -7.05, 21.636], [-5.308, -4.492, 21.766], [-2.058, -0.954, 21.825], [-8.529, -8.001, 21.808], [-5.918, -1.627, 22.749], [-5.931, -8.612, 22.699], [-2.683, -5.147, 22.664], [-6.799, -6.196, 22.729], [-3.552, -2.714, 22.76], [-3.529, -9.698, 22.816], [-5.883, -3.707, 24.041], [-2.686, -0.144, 24.103], [-2.707, -7.147, 24.031], [-4.96, -6.278, 24.224], [-1.64, -2.634, 24.106], [-8.182, -9.721, 24.398]]}, "structure_relaxed_in_r2scan": {"lattice_angstrom": [[-6.478, 0.0, 0.0], [-3.239, -10.451, 0.0], [-1.018, -0.1, 39.654]], "species": ["Re", "Si", "Re", "Si", "Si", "Re", "Re", "Si", "Re", "Re", "Si", "Si", "Si", "Si", "Re", "Re", "Si", "Zn", "Si", "Zn", "O", "Zn", "Zn", "O", "O", "O", "Zn", "O", "O", "O", "Zn", "Zn", "O", "Zn", "O", "Zn", "Zn", "Zn", "O", "O", "O", "Zn", "O", "O", "O", "O", "Zn", "Zn", "Zn", "Zn", "Zn", "O", "Zn", "O", "Zn", "O", "Zn", "O", "Zn", "O", "Zn", "O", "Zn", "O", "Zn", "O", "Zn", "O", "Zn", "O", "Zn", "O", "Zn", "O", "Zn", "O", "Zn", "O", "Zn", "O", "Zn", "O", "Zn", "O", "Zn", "O", "Zn", "O", "Zn", "O", "Zn", "O", "Zn", "O", "Zn", "O", "Zn", "O", "Zn", "O", "Zn", "O", "Zn", "O", "Zn", "O", "Zn", "O", "Zn", "O", "Zn", "O", "Zn", "O", "Zn", "Zn", "O", "Zn", "Zn", "O", "O", "O", "O", "Zn", "Zn", "Zn", "O", "O", "O", "Zn", "Zn", "O", "Zn", "O", "O", "Zn", "Zn", "O", "Zn", "O", "O", "Zn", "O", "Zn", "Zn", "O", "Si", "Si", "Re", "Si", "Si", "Si", "Re", "Si", "Si", "Re", "Re", "Re", "Re", "Si", "Re", "Si", "Si", "Si", "Si", "Si", "Re", "Re", "Re", "Re", "Re", "Re", "Si", "Si", "Si", "Si", "Si", "Si", "Re", "Re", "Re", "Re", "Re", "Re", "Si", "Si", "Si", "Si", "Si", "Si", "Re", "Re", "Re", "Re", "Re", "Re", "Si", "Si", "Si", "Si", "Si", "Si", "Re", "Re", "Re", "Re", "Re", "Re", "Si", "Si", "Si"], "cartesian_positions_angstrom": [[-2.462, -4.25, -14.647], [-6.505, -5.299, -14.607], [-5.673, -7.701, -14.594], [-3.185, -1.723, -14.551], [-3.202, -8.827, -14.516], [-5.591, -0.752, -14.448], [-6.548, -3.141, -13.449], [-1.046, -0.697, -13.134], [-3.307, -6.836, -13.145], [-6.422, -10.148, -12.922], [-7.524, -7.721, -12.973], [-4.276, -4.182, -13.002], [-1.645, -5.202, -12.532], [-5.128, -8.136, -12.233], [-2.233, -2.69, -12.353], [-5.888, -5.861, -12.219], [-4.624, -1.673, -12.22], [-7.786, -9.596, -10.79], [-3.166, -6.854, -10.653], [-4.982, -10.075, -10.548], [-4.959, -2.08, -10.592], [-4.824, -4.408, -10.408], [-7.636, -4.557, -10.291], [-1.848, -2.58, -10.261], [-8.353, -7.8, -10.025], [-4.416, -7.735, -9.898], [-6.347, -6.967, -9.798], [-3.036, -5.426, -9.669], [-0.156, 0.048, -9.397], [-6.542, -10.233, -9.345], [-6.579, -2.039, -9.348], [-3.386, -1.784, -9.409], [-6.196, -4.044, -9.053], [-3.137, -8.611, -8.687], [-6.449, -7.098, -7.666], [-3.192, -5.39, -7.618], [-6.416, -5.116, -7.464], [-6.504, -10.37, -7.418], [-3.3, -1.963, -7.462], [-6.522, -1.981, -7.312], [-3.198, -7.326, -7.274], [-6.532, -0.104, -7.19], [-1.652, -4.647, -6.597], [-4.718, -4.663, -6.558], [-8.118, -9.753, -6.512], [-4.914, -9.75, -6.484], [-4.953, -7.751, -6.543], [-7.932, -7.749, -6.524], [-1.712, -2.674, -6.559], [-4.864, -2.692, -6.548], [-1.629, -5.204, -4.689], [-8.077, -7.183, -4.651], [-4.845, -5.22, -4.67], [-4.873, -7.195, -4.656], [-8.091, -10.46, -4.65], [-4.858, -1.984, -4.676], [-4.867, -10.464, -4.635], [-1.629, -1.989, -4.68], [-3.239, -7.831, -3.74], [-3.239, -9.811, -3.74], [-6.478, -7.831, -3.74], [-6.478, -9.811, -3.74], [-6.478, -2.605, -3.74], [-6.478, -4.585, -3.74], [-3.239, -2.605, -3.74], [-3.239, -4.585, -3.74], [-6.478, -5.218, -1.87], [-6.478, -7.198, -1.87], [-3.239, -5.218, -1.87], [-3.239, -7.198, -1.87], [-6.478, -10.444, -1.87], [-3.239, -1.973, -1.87], [-3.239, -10.444, -1.87], [-6.478, -1.973, -1.87], [-8.097, -7.831, -0.935], [-8.097, -9.811, -0.935], [-4.858, -7.831, -0.935], [-4.858, -9.811, -0.935], [-4.858, -2.605, -0.935], [-4.858, -4.585, -0.935], [-1.619, -2.605, -0.935], [-1.619, -4.585, -0.935], [-4.858, -5.218, 0.935], [-4.858, -7.198, 0.935], [-1.619, -5.218, 0.935], [-8.097, -7.198, 0.935], [-4.858, -10.444, 0.935], [-1.619, -1.973, 0.935], [-8.097, -10.444, 0.935], [-4.858, -1.973, 0.935], [-6.478, -7.831, 1.87], [-6.478, -9.811, 1.87], [-3.239, -7.831, 1.87], [-3.239, -9.811, 1.87], [-3.239, -2.605, 1.87], [-3.239, -4.585, 1.87], [-6.478, -2.605, 1.87], [-6.478, -4.585, 1.87], [-3.239, -5.218, 3.74], [-3.239, -7.198, 3.74], [-6.478, -5.218, 3.74], [-6.478, -7.198, 3.74], [-3.239, -10.444, 3.74], [-6.478, -1.973, 3.74], [-6.478, -10.444, 3.74], [-3.239, -1.973, 3.74], [-4.858, -7.842, 4.652], [-4.853, -9.822, 4.648], [-8.095, -7.842, 4.664], [-8.102, -9.824, 4.658], [-1.611, -2.634, 4.666], [-1.621, -4.617, 4.711], [-4.867, -2.626, 4.672], [-4.864, -4.609, 4.71], [-4.881, -0.075, 6.495], [-1.591, -0.089, 6.472], [-4.841, -7.234, 6.517], [-1.637, -5.276, 6.581], [-4.919, -5.261, 6.582], [-8.077, -7.253, 6.545], [-1.597, -2.067, 6.557], [-4.92, -2.058, 6.565], [-6.464, -9.844, 7.314], [-3.238, -7.905, 7.426], [-6.439, -7.871, 7.45], [-3.258, -2.738, 7.4], [-3.249, -9.894, 7.451], [-3.277, -4.709, 7.537], [-6.526, -4.703, 7.623], [-6.5, -2.715, 7.605], [-3.197, -0.162, 9.072], [-3.191, -7.296, 9.298], [-6.473, -0.18, 9.276], [-3.261, -2.092, 9.212], [-6.339, -7.33, 9.359], [-3.353, -5.309, 9.407], [-6.589, -5.35, 9.52], [-6.528, -2.13, 9.509], [-8.016, -8.004, 10.112], [-4.889, -10.078, 10.192], [-8.025, -10.011, 10.024], [-4.72, -8.014, 10.384], [-4.98, -4.562, 10.364], [-1.798, -2.489, 10.516], [-4.776, -2.377, 10.48], [-1.772, -4.63, 10.463], [-2.053, -0.268, 11.856], [-4.854, -4.515, 12.09], [-4.386, 0.333, 12.109], [-1.952, -4.483, 12.206], [-8.286, -7.788, 12.468], [-4.306, -6.916, 12.596], [-3.428, -2.541, 12.804], [-5.893, -1.306, 13.057], [-6.061, -8.537, 13.145], [-6.704, -6.062, 13.143], [-3.696, -9.414, 13.189], [-5.816, -3.394, 14.266], [-2.727, -6.917, 14.537], [-1.652, -2.597, 14.414], [-2.686, -0.12, 14.486], [-8.172, -9.494, 14.568], [-4.957, -5.917, 14.755], [-7.498, -5.314, 15.336], [-4.172, -1.929, 15.338], [-4.279, -8.833, 15.496], [-3.349, -4.266, 15.484], [-6.672, -0.835, 15.508], [-6.677, -7.784, 15.6], [-7.466, -3.348, 16.772], [-4.307, 0.053, 16.787], [-4.299, -6.793, 16.919], [-5.234, -4.266, 16.945], [-2.049, -0.869, 16.951], [-8.563, -7.843, 16.967], [-5.918, -1.48, 17.846], [-5.929, -8.461, 17.852], [-2.678, -4.924, 17.821], [-6.78, -6.008, 17.93], [-3.519, -2.572, 17.931], [-3.576, -9.537, 17.93], [-5.904, -3.49, 19.23], [-2.685, -0.038, 19.21], [-2.649, -6.936, 19.206], [-4.92, -5.986, 19.362], [-1.657, -2.556, 19.349], [-8.152, -9.523, 19.324], [-7.486, -5.368, 20.262], [-4.249, -1.928, 20.232], [-4.273, -8.9, 20.231], [-3.392, -4.298, 20.359], [-6.645, -0.828, 20.331], [-6.661, -7.814, 20.305], [-7.525, -3.308, 21.638], [-4.292, 0.06, 21.601], [-4.271, -6.895, 21.553], [-5.313, -4.343, 21.712], [-2.039, -0.811, 21.766], [-8.521, -7.843, 21.743], [-5.943, -1.456, 22.69], [-5.924, -8.434, 22.609], [-2.67, -4.998, 22.611], [-6.795, -6.032, 22.708], [-3.561, -2.557, 22.75], [-3.538, -9.53, 22.749], [-5.837, -3.536, 23.991], [-2.694, 0.061, 24.042], [-2.675, -7.016, 23.989], [-4.932, -6.164, 24.156], [-1.6, -2.45, 24.005], [-8.211, -9.589, 24.327]]}}], "notes_on_the_results": {"notes": ["at electron barriers under 0.37 eV the Fermi level is inside r²SCAN's own conduction band, whose electrons may hold the barrier up", "the search could add or remove atoms at the chemical potentials given, as if from a reservoir, and the interface energy includes what that gained; had the two crystals been their only source, with pure elements left over, the same cells would give 2.12 J/m², or less if those elements reacted in turn"]}, "run_times": ["structure search with the learned potential PET-MAD (211 atoms): 1,507 s on 16 vCPUs (AMD EPYC).", "r²SCAN relaxation in our DFT code (211 atoms): 813 s on 16 vCPUs (Intel Xeon).", "r²SCAN single point in our DFT code (211 atoms): 1,774 s on 16 vCPUs (Intel Xeon)."]}